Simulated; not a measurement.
{"formula": "CrTeBr", "space_group": "P3m1", "property": "relaxed structure and formation energy", "method": {"name": "r²SCAN+rVV10", "program": "dft", "known_error": "On layered crystals in our tests, it missed measured formation enthalpies by 0.08 eV per atom and volumes by 1.9% on average. Its competing phases and elements may have used any of our builds. Put on one zero, their energies agreed within 0.13 meV per atom in nine of ten, but about one magnetic run in fifty ended in another state."}, "notes": ["A learned potential took the relaxation's first steps, and DFT finished it. No distortion of lower symmetry was looked for, except any that an order of spins or orbitals brings, so the crystal may be unstable against one.", "The values with spin–orbit coupling rest on a further run, with no atom moved and the spins started along c. All the others leave it out.", "The hull is built from a list of measured and predicted phases of these elements, in the same method. Most of those were relaxed by a learned potential and then loosely by DFT, which in a few left the potential's cell as it was.", "In our tests the cohesive energies of 22 transition metals missed by 0.4 eV per atom on average, and a compound carries its elements' errors in proportion.", "Without a U, the gap in r²SCAN+rVV10 of a compound with moments on an open d shell can be several times too narrow.", "With spin–orbit coupling a gap in r²SCAN+rVV10 is usually too narrow, so it needn't be nearer the real one than the gap without.", "r²SCAN+rVV10 can choose the wrong magnetic order, or give one to a crystal that really has none."], "caution": "Some of these results are doubtful; see the notes after them.", "values": {"formation_energy_eV_per_atom": -0.739, "energy_above_hull_meV_per_atom": 0, "cohesive_energy_eV_per_atom": 3.32, "band_gap_eV": 0.73, "gap_is_direct": false, "least_direct_gap_eV": 1.59, "density_g_per_cm3": 5.4, "volume_Å3_per_atom": 26.59, "magnetic_order": "ferromagnetic", "kind_of_order_is_decided_in_this_method": false, "net_moment_μB_per_formula_unit": 3.0, "formation_energy_with_spin_orbit_eV_per_atom": -0.733, "band_gap_with_spin_orbit_eV": 0.47, "dimensions_of_bonding": 2, "is_polar": true, "nearest_neighbours_Å": {"Cr–Br": 2.65, "Cr–Te": 2.68}, "neighbours": {"Cr": "3 Br at 2.65 Å and 3 Te at 2.68 Å [CrBr₃Te₃ octahedron]", "Te": "3 Cr at 2.68 Å", "Br": "3 Cr at 2.65 Å"}, "shortest_distances_of_other_pairs_Å": {"Cr–Cr": 3.77}, "lowest_mixture_of_other_formulas": [{"formula": "Cr2Te3", "space_group": "P-31c", "share_of_atoms": 0.556, "formation_energy_eV_per_atom": -0.454, "structure_is_from": "the Materials Project"}, {"formula": "CrBr3", "space_group": "R-3", "share_of_atoms": 0.444, "formation_energy_eV_per_atom": -1.077, "structure_is_from": "the Materials Project"}], "energy_above_that_mixture_meV_per_atom": -8}, "structure": {"cell": {"a": 3.771, "c": 6.477}, "sites": [["Cr", "1a", 0, 0, 0], ["Te", "1b", "1/3", "2/3", 0.24], ["Br", "1c", "2/3", "1/3", 0.7663]], "relaxed_in": "r²SCAN+rVV10", "before_relaxation": {"source": "a calculated one from the Alexandria database", "space_group": "P3m1", "cell": {"a": 3.795, "c": 7.25}, "sites": [["Cr", "1a", 0, 0, 0], ["Te", "1b", "1/3", "2/3", 0.2134], ["Br", "1c", "2/3", "1/3", 0.7898]]}}, "notes_on_the_results": {"notes": ["Through its 3 Te and 3 Br, Cr shares edges with 6 Cr.", "The strongest bonds, judged by their lengths, form layers, and the shortest contact between those is Te–Br at 4.05 Å.", "The formation energy is relative to antiferromagnetic bcc Cr, trigonal Te and solid Br₂.", "Another structure of this formula, one built by analogy with a form of CrSBr, in space group Pmmn, lies 27 meV per atom above the crystal.", "The magnetic order is undecided, since the lowest states are too close to rank with confidence.", "The gap depends on the order: in r²SCAN+rVV10 and on the same k-points, another state, with opposed spins and no net moment, has a gap that is 0.24 eV wider.", "The band gap runs from the top of the valence bands at Γ in the minority spin to the bottom of the conduction bands at K in the other. The least direct gap within one spin lies at a point near k = (0.01, 0.26, 0.3). Here k is in the reciprocal axes of the conventional cell."]}, "run_times": {"relaxation_and_ground_state": ["The learned potential PET-OMat, first guess at the structure, which DFT may not use (3 atoms): 11 s on 4 vCPUs (AMD EPYC).", "r²SCAN+rVV10 single point, 8 runs (spin-polarised): from 5 s (3 atoms, 144 k-points) to 16 s (6 atoms, 144 k-points, light settings) on 4 vCPUs (AMD EPYC), summing to 72 s.", "r²SCAN+rVV10 single point, 5 runs (spin-polarised, light settings): from 7 s (6 atoms, 288 k-points) to 11 s (12 atoms, 72 k-points) on 16 vCPUs, summing to 44 s.", "r²SCAN+rVV10 relaxation, 2 runs (3 atoms, spin-polarised): 9 s (288 k-points, 2 steps) and 21 s (243 k-points, 7 steps) on 4 vCPUs (AMD EPYC).", "r²SCAN+rVV10 relaxation, 4 runs (spin-polarised): from 9 s (6 atoms, 288 k-points, 4 steps) to 16 s (12 atoms, 144 k-points, 2 steps) on 16 vCPUs, summing to 49 s.", "r²SCAN+rVV10 single point with band energies, 3 runs (3 atoms, spin-polarised): from 6 s (196 k-points, bands at 18 k-points) to 20 s (576 k-points, bands at 192 k-points) on 4 vCPUs, summing to 40 s.", "r²SCAN+rVV10+SOC single point with band energies (3 atoms, 196 k-points, bands at 18 k-points): 14 s on 4 vCPUs (Intel Xeon).", "r²SCAN+rVV10+SOC single point with band energies (3 atoms, 196 k-points, with a search for the band edges over many further k-points): 5 s on 16 vCPUs (AMD EPYC).", "Together these used 37 vCPU-minutes."]}}